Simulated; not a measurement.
{"subject": "A step of wet etching: the Si–Si bond of Si(OH)₃–Si(GeH₃)₃, attacked in water by OH⁻, with 3 further water molecules", "context": "The cluster is a free molecule that stands for one site of SiGe, with no lattice to hold it. The etchant is met in TMAH, KOH and ammonia baths. Clusters and etchants are crossed systematically, so this needn't be a workable etch, and one step's rate isn't a film's etch rate.", "cluster_smiles": "O[Si:1](O)(O)[Si:2]([GeH3])([GeH3])[GeH3]", "etchant_smiles": "[OH-:3]", "numbered_atoms": "1 is the centre, 2 leaves it, and 3 or an atom like it attacks. Protons on N, O, S and halogens are free to move, so the names are of the starting forms.", "total_charge": -1, "method": {"search": "A learned potential (OrbMol-v2), with a correction for the solvent that we fitted to DFT, searched at random for the complexes, intermediates and saddles, with protons passing directly or by way of the other molecules. It kept only paths on which the named etchant breaks the named bond, though a water may bind the centre too, and which leave the cluster's other bonds whole. So an attack by another of the molecules, on another bond or on a capping group may be faster. Most of that search ran on a quicker network that we taught to copy the potential, which then refined the lowest. All structures are closed shells, so no path by way of radicals, or of the solid's own electrons and holes, was searched.", "structures_and_vibrations": "B3LYP-D4 in PySCF, in a C-PCM continuum of water with SMD's radii (but at least 2 Å for metals), then converged the lowest candidates, followed each saddle downhill to both its ends by relaxations in short steps, and gave the vibrations, by differences of its forces. Its basis is def2-SVP on H to F, and def2-TZVP on heavier atoms without the main groups' f functions, with diffuse functions on N, chalcogens and halogens. Every structure, vibration and energy here is from DFT or beyond. ", "energies": "Final energies are single points by PySCF, in the def2-TZVPD basis with density fitting, in SMD's continuum of water at 25 °C, with SMD18's radii for Br and I and at least 2 Å for each metal. Elements past Kr have def2's scalar-relativistic core potentials, and there is no other relativity, no spin–orbit coupling and no counterpoise correction. The second continuum is C-PCM, with 1.2 times the van der Waals radii (1.32 Å for H, and at least 2.4 Å for metals) and no surface tensions. The values in a vacuum are on the same structures. There most ions with two or more negative charges don't bind their last electrons, which only the basis holds in. CCSD(T) is a composite estimate of its basis limit in a vacuum, with ωB97M-V's solvation energy added: Hartree–Fock in quadruple zeta, MP2's correlation extrapolated from triple and quadruple zeta (both by PySCF), and Psi4's DLPNO-CCSD(T) less its local MP2 in triple zeta, with its normal cut-offs, but for a tight one on pairs and looser ones on triples. The bases are jun-cc-pV(n+d)Z for H, B to F and Al to Cl, cc-pwCVnZ for the d block, and aug-cc-pwCVnZ less its highest diffuse shell for the heavier p block, with core potentials from Cu on. The d block's outer cores and the heavier p block's d shells are correlated, and other cores are frozen. On 14 small reactions of ours, the local approximation was 0.014 eV (0.6% of their mean size) from canonical CCSD(T) on average, and at most 0.04 eV (3%), and bound every complex a little too weakly.", "charges_and_bond_orders": "Charges, Wiberg's bond orders (both in intrinsic atomic orbitals) and frontier levels are ωB97M-V's in SMD. Atoms are numbered by their lines in that point's own structure, and angles are in degrees.", "free_energies": "A free energy adds to each method's energy the zero-point and thermal terms of a rigid rotor and harmonic oscillator, with Grimme's free-rotor entropy for soft modes, at 1 mol/L. Each state is the lowest arrangement that was found for it, with no symmetry number or entropy of conformers, so values are for one bond. Changes of conformer and of hydrogen bonds, the moves of protons away from an intermediate's centre or within the reactants' and products' complexes, and a metal's uptake of water are all taken to be fast.", "barriers_and_rates": "The barrier is the largest rise in free energy along the path, from the separate reactants, their complex, or any intermediate that is reached before that rise's top. B3LYP-D4, with estimated thermal terms, judges which minima off the path are so reached. But where such a minimum seemed deep enough to raise the barrier, and its way in lay within about 30 kJ/mol of that top, ωB97M-V at 25 °C settles it for all methods. Every method's barrier is along the path that is lowest by ωB97M-V, which needn't be its own lowest. Rates are Eyring's, with no tunnelling or recrossing. The continuum is that of pure water at 25 °C at every temperature, which is a rough stand-in for a hot or concentrated bath, and its own entropy is counted in the energy. Bringing molecules together costs a gas's entropy here, so a barrier from the separate reactants probably grows too fast with temperature, by roughly 15 kJ/mol in 100 K, and these rates give no reliable activation energy."}, "known_errors": "These calculations missed their check against measurements, in every method. On 31 measured rates of molecules in water, ωB97M-V's barriers are 13 kJ/mol (17%) off on average, which is over a hundredfold in rate. It orders 49 of 53 clearly different pairs of molecules' rates rightly, but its differences are about as far off as the measured ones are large. Against 19 etch rates of Si, Ge and their compounds, each taken as one site's barrier, it's 27 kJ/mol (30%) off, and orders only 16 of 21 clear pairs rightly, so it doesn't predict selectivities. Its 22 activation energies are 30 kJ/mol (51%) too low on average. No molecule tested an oxidation, fluoride's attack on Si, or any bond of Si or Ge but Si–O, and nothing tested HfO₂, ZrO₂, a low-k film or any III–V compound but AlN. For Si–Si and Si–H bonds, ωB97M-V's barriers are 4 kJ/mol (5%) off on average against five etch rates of silicon, in baths with no oxidant. Water's own path also runs in such a bath, so a barrier above water's doesn't mean that this etchant slows the step. In our own tests, three new searches in place of the one, with an earlier and less thorough way of following them up, moved 102 barriers by 4 kJ/mol (6%) on average, 13 of them by over 10, and by at most 26. Converging and vibrating the structures again in a triple-zeta basis on every atom moved 21 smaller cases' barriers by 1.2 kJ/mol (1.4%) on average, and by at most 4. The forces leave out the grid's response. Adding it, on a finer grid, moved 34 structures' free energies by 0.3 kJ/mol on average (0.4% of a typical barrier), and by at most 3.", "separate_reactants": {"about": "The zero of every level is the cluster alone at 1 mol/L, and the etchant together with its waters at 1 mol/L, each in the continuum.", "cluster": {"centre": "Si2", "centre's_charge": 1.58, "centre's_neighbours": [{"atoms": "Si2–Si5", "group": "Si(Ge)(Ge)(Ge), which leaves", "length_ang": 2.329, "bond_order": 0.88, "charge": -0.16}, {"atoms": "Si2–O1", "group": "OH", "length_ang": 1.65, "bond_order": 0.76, "charge": -0.91, "hydrogen_bonds_accepted": 0, "angle_from_the_leaving_atom": 106}, {"atoms": "Si2–O3", "group": "OH", "length_ang": 1.651, "bond_order": 0.74, "charge": -0.91, "hydrogen_bonds_accepted": 0, "angle_from_the_leaving_atom": 114}, {"atoms": "Si2–O4", "group": "OH", "length_ang": 1.651, "bond_order": 0.74, "charge": -0.91, "hydrogen_bonds_accepted": 0, "angle_from_the_leaving_atom": 113}], "highest_filled_eV": -9.488, "lowest_empty_eV": 0.775}, "etchant_with_its_waters": {"molecules": "OH⁻ + 3 H₂O", "highest_filled_eV": -9.85}}, "mechanism": "associative: the centre takes a new group, and the bond breaks afterwards", "lowest_path_found": [{"point": "the reactants' complex", "molecules": "Ge₃Si₂H₁₁O₃⁻ + 4 H₂O", "free_energy_at_25_C_kJ_per_mol": {"ωB97M-V": -18.6, "PBE0-D3(BJ)": -22.2, "r²SCAN-D4": -25.3, "LC-ωPBE-D3(BJ)": -11.9, "ωB97M-V in C-PCM": -19.6}, "energy_without_thermal_terms_by_ωB97M-V_kJ_per_mol": -101.7, "centre": "Si2", "centre's_charge": 1.58, "centre's_neighbours": [{"atoms": "Si2–Si5", "group": "Si(Ge)(Ge)(Ge), which leaves", "length_ang": 2.357, "bond_order": 0.79, "charge": -0.19}, {"atoms": "Si2–O1", "group": "OH", "length_ang": 1.66, "bond_order": 0.72, "charge": -0.94, "hydrogen_bonds_accepted": 0, "angle_from_the_leaving_atom": 108}, {"atoms": "Si2–O3", "group": "O", "length_ang": 1.596, "bond_order": 0.94, "charge": -1.08, "hydrogen_bonds_accepted": 2, "angle_from_the_leaving_atom": 110}, {"atoms": "Si2–O4", "group": "OH", "length_ang": 1.661, "bond_order": 0.72, "charge": -0.94, "hydrogen_bonds_accepted": 0, "angle_from_the_leaving_atom": 108}]}, {"point": "saddle 1", "what": "Between the two ends of its descents, Si2–O9 forms and H15 moves from O9 to O4.", "unstable_mode_per_cm": "184i", "that_mode_mostly_changes": ["Si2–O9"], "free_energy_at_25_C_kJ_per_mol": {"ωB97M-V": 35.8, "PBE0-D3(BJ)": 41.7, "r²SCAN-D4": 33.3, "LC-ωPBE-D3(BJ)": 44.1, "ωB97M-V in C-PCM": 32.4}, "energy_without_thermal_terms_by_ωB97M-V_kJ_per_mol": -47.9, "centre": "Si2", "centre's_charge": 1.55, "centre's_neighbours": [{"atoms": "Si2–Si5", "group": "Si(Ge)(Ge)(Ge), which leaves", "length_ang": 2.34, "bond_order": 0.85, "charge": -0.13}, {"atoms": "Si2–O1", "group": "OH", "length_ang": 1.698, "bond_order": 0.65, "charge": -0.94, "hydrogen_bonds_accepted": 0, "angle_from_the_leaving_atom": 103}, {"atoms": "Si2–O3", "group": "OH", "length_ang": 1.665, "bond_order": 0.73, "charge": -0.9, "hydrogen_bonds_accepted": 1, "angle_from_the_leaving_atom": 117}, {"atoms": "Si2–O4", "group": "OH", "length_ang": 1.665, "bond_order": 0.73, "charge": -0.91, "hydrogen_bonds_accepted": 0, "angle_from_the_leaving_atom": 118}, {"atoms": "Si2–O9", "group": "OH", "length_ang": 2.36, "bond_order": 0.22, "charge": -0.9, "hydrogen_bonds_accepted": 2, "angle_from_the_leaving_atom": 82}]}, {"point": "intermediate 1", "what": "an adduct", "molecules": "Ge₃Si₂H₁₃O₄⁻ + 3 H₂O", "free_energy_at_25_C_kJ_per_mol": {"ωB97M-V": 4.9, "PBE0-D3(BJ)": 12.3, "r²SCAN-D4": 8.4, "LC-ωPBE-D3(BJ)": 12.6, "ωB97M-V in C-PCM": 8.9}, "energy_without_thermal_terms_by_ωB97M-V_kJ_per_mol": -81.2, "centre": "Si2", "centre's_charge": 1.59, "centre's_neighbours": [{"atoms": "Si2–Si5", "group": "Si(Ge)(Ge)(Ge), which leaves", "length_ang": 2.376, "bond_order": 0.79, "charge": -0.16}, {"atoms": "Si2–O1", "group": "OH", "length_ang": 1.698, "bond_order": 0.69, "charge": -0.92, "hydrogen_bonds_accepted": 0, "angle_from_the_leaving_atom": 118}, {"atoms": "Si2–O3", "group": "OH", "length_ang": 1.699, "bond_order": 0.67, "charge": -0.88, "hydrogen_bonds_accepted": 1, "angle_from_the_leaving_atom": 119}, {"atoms": "Si2–O4", "group": "OH", "length_ang": 1.782, "bond_order": 0.53, "charge": -0.9, "hydrogen_bonds_accepted": 1, "angle_from_the_leaving_atom": 92}, {"atoms": "Si2–O9", "group": "OH", "length_ang": 1.81, "bond_order": 0.53, "charge": -0.91, "hydrogen_bonds_accepted": 1, "angle_from_the_leaving_atom": 92}], "imaginary_modes_counted_as_real_per_cm": ["31i"]}, {"point": "saddle 2", "what": "Between the two ends of its descents, Si2–Si5 breaks.", "unstable_mode_per_cm": "79i", "that_mode_mostly_changes": ["Si2–Si5"], "free_energy_at_25_C_kJ_per_mol": {"ωB97M-V": 3.8, "PBE0-D3(BJ)": 10.7, "r²SCAN-D4": 6.9, "LC-ωPBE-D3(BJ)": 24.1, "ωB97M-V in C-PCM": -3.0}, "energy_without_thermal_terms_by_ωB97M-V_kJ_per_mol": -82.8, "note": "By ωB97M-V, with the thermal terms, it lies under a neighbouring minimum, and so is no barrier from that side.", "centre": "Si2", "centre's_charge": 1.73, "centre's_neighbours": [{"atoms": "Si2–Si5", "group": "Si(Ge)(Ge)(Ge), which leaves", "length_ang": 2.755, "bond_order": 0.49, "charge": -0.28}, {"atoms": "Si2–O1", "group": "OH", "length_ang": 1.686, "bond_order": 0.67, "charge": -0.88, "hydrogen_bonds_accepted": 1, "angle_from_the_leaving_atom": 83}, {"atoms": "Si2–O3", "group": "OH", "length_ang": 1.674, "bond_order": 0.72, "charge": -0.9, "hydrogen_bonds_accepted": 0, "angle_from_the_leaving_atom": 88}, {"atoms": "Si2–O4", "group": "OH", "length_ang": 1.718, "bond_order": 0.61, "charge": -0.91, "hydrogen_bonds_accepted": 1, "angle_from_the_leaving_atom": 175}, {"atoms": "Si2–O11", "group": "OH", "length_ang": 1.687, "bond_order": 0.68, "charge": -0.88, "hydrogen_bonds_accepted": 1, "angle_from_the_leaving_atom": 88}]}, {"point": "intermediate 2", "what": "an intermediate with the bond broken and a new group on the centre", "molecules": "SiH₄O₄ + Ge₃SiH₉⁻ + 3 H₂O", "free_energy_at_25_C_kJ_per_mol": {"ωB97M-V": -52.2, "PBE0-D3(BJ)": -43.3, "r²SCAN-D4": -49.5, "LC-ωPBE-D3(BJ)": -20.1, "ωB97M-V in C-PCM": -65.1}, "energy_without_thermal_terms_by_ωB97M-V_kJ_per_mol": -132.0, "centre": "Si2", "centre's_charge": 1.93, "centre's_neighbours": [{"atoms": "Si2–Si5", "group": "Si(Ge)(Ge)(Ge), which leaves", "length_ang": 4.028, "bond_order": 0, "charge": -0.37}, {"atoms": "Si2–O1", "group": "OH", "length_ang": 1.64, "bond_order": 0.74, "charge": -0.91, "hydrogen_bonds_accepted": 0, "angle_from_the_leaving_atom": 88}, {"atoms": "Si2–O3", "group": "OH", "length_ang": 1.628, "bond_order": 0.77, "charge": -0.94, "hydrogen_bonds_accepted": 0, "angle_from_the_leaving_atom": 159}, {"atoms": "Si2–O4", "group": "OH", "length_ang": 1.632, "bond_order": 0.76, "charge": -0.94, "hydrogen_bonds_accepted": 0, "angle_from_the_leaving_atom": 77}, {"atoms": "Si2–O9", "group": "OH", "length_ang": 1.65, "bond_order": 0.71, "charge": -0.91, "hydrogen_bonds_accepted": 1, "angle_from_the_leaving_atom": 51}], "imaginary_modes_counted_as_real_per_cm": ["5i"]}, {"point": "saddle 3", "what": "Between the two ends of its descents, H25 moves from O9 to Si5.", "unstable_mode_per_cm": "1551i", "that_mode_mostly_changes": ["O9–H25", "Si5–H25"], "free_energy_at_25_C_kJ_per_mol": {"ωB97M-V": -27.3, "PBE0-D3(BJ)": -25.2, "r²SCAN-D4": -40.2, "LC-ωPBE-D3(BJ)": -6.2, "ωB97M-V in C-PCM": -35.1}, "energy_without_thermal_terms_by_ωB97M-V_kJ_per_mol": -94.4, "centre": "Si2", "centre's_charge": 1.89, "centre's_neighbours": [{"atoms": "Si2–Si5", "group": "Si(Ge)(Ge)(Ge), which leaves", "length_ang": 3.899, "bond_order": 0, "charge": -0.17}, {"atoms": "Si2–O1", "group": "OH", "length_ang": 1.653, "bond_order": 0.72, "charge": -0.92, "hydrogen_bonds_accepted": 0, "angle_from_the_leaving_atom": 91}, {"atoms": "Si2–O3", "group": "OH", "length_ang": 1.645, "bond_order": 0.74, "charge": -0.94, "hydrogen_bonds_accepted": 0, "angle_from_the_leaving_atom": 161}, {"atoms": "Si2–O4", "group": "OH", "length_ang": 1.65, "bond_order": 0.73, "charge": -0.95, "hydrogen_bonds_accepted": 0, "angle_from_the_leaving_atom": 78}, {"atoms": "Si2–O9", "group": "OH", "length_ang": 1.615, "bond_order": 0.84, "charge": -1.02, "hydrogen_bonds_accepted": 1, "angle_from_the_leaving_atom": 49}], "other_changing_bonds": [{"atoms": "Si5–H25", "length_ang": 1.777, "bond_order": 0.6}, {"atoms": "O9–H25", "length_ang": 1.319, "bond_order": 0.32}], "other_imaginary_modes_counted_as_real_per_cm": ["20i"]}, {"point": "the products' complex", "molecules": "SiH₃O₄⁻ + Ge₃SiH₁₀ + 3 H₂O", "free_energy_at_25_C_kJ_per_mol": {"ωB97M-V": -106.6, "PBE0-D3(BJ)": -86.3, "r²SCAN-D4": -100.8, "LC-ωPBE-D3(BJ)": -91.2, "ωB97M-V in C-PCM": -96.5}, "energy_without_thermal_terms_by_ωB97M-V_kJ_per_mol": -179.0, "centre": "Si2", "centre's_charge": 1.88, "centre's_neighbours": [{"atoms": "Si2–Si5", "group": "SiH(Ge)(Ge)(Ge), which leaves", "length_ang": 4.344, "bond_order": 0, "charge": 0.12}, {"atoms": "Si2–O1", "group": "OH", "length_ang": 1.666, "bond_order": 0.69, "charge": -0.94, "hydrogen_bonds_accepted": 0}, {"atoms": "Si2–O3", "group": "OH", "length_ang": 1.668, "bond_order": 0.69, "charge": -0.93, "hydrogen_bonds_accepted": 0}, {"atoms": "Si2–O4", "group": "OH", "length_ang": 1.652, "bond_order": 0.72, "charge": -0.95, "hydrogen_bonds_accepted": 0}, {"atoms": "Si2–O9", "group": "O", "length_ang": 1.583, "bond_order": 0.96, "charge": -1.09, "hydrogen_bonds_accepted": 2}]}], "barrier": {"at_25_C_kJ_per_mol": {"ωB97M-V": 54.4, "PBE0-D3(BJ)": 64.0, "r²SCAN-D4": 58.6, "LC-ωPBE-D3(BJ)": 56.0, "ωB97M-V in C-PCM": 52.0}, "range_over_the_methods_kJ_per_mol": 12.0, "that_range_as_percent_of_ωB97M-V's_barrier": 22, "by_ωB97M-V_it_runs": "from the reactants' complex to saddle 1", "its_parts_by_ωB97M-V_kJ_per_mol": {"energy_in_a_vacuum": 59.6, "the_continuum": -5.8, "zero_point_energy": -2.5, "thermal_enthalpy": -1.6, "minus_T_times_entropy": 4.7}, "the_same_rise_by_the_structures'_B3LYP-D4_kJ_per_mol": 68.8}, "rates": [{"celsius": 25, "barrier_by_ωB97M-V_kJ_per_mol": 54.4, "log10_of_the_rate_per_second_with_1_mol_per_L_of_etchant": {"ωB97M-V": 3.3, "PBE0-D3(BJ)": 1.6, "r²SCAN-D4": 2.5, "LC-ωPBE-D3(BJ)": 3.0, "ωB97M-V in C-PCM": 3.7}, "log10_of_the_dilute_rate_constant_from_the_separate_reactants_by_ωB97M-V_L_per_mol_s": 6.5}, {"celsius": 80, "barrier_by_ωB97M-V_kJ_per_mol": 55.1, "log10_of_the_rate_per_second_with_1_mol_per_L_of_etchant": {"ωB97M-V": 4.7, "PBE0-D3(BJ)": 3.3, "r²SCAN-D4": 4.1, "LC-ωPBE-D3(BJ)": 4.5, "ωB97M-V in C-PCM": 5.1}}], "net_reaction": {"about": "That bond's reaction with the neutral reagent, between separate molecules in the continuum with no explicit water, each at 1 mol/L but for water, which is pure. Against eight measured equilibria, ωB97M-V's net reactions are 28 kJ/mol (109%) too favourable for the four in which HF replaces a borate's OH, and 6 (47%) off on average for the rest.", "smiles": "O + O[Si](O)(O)[Si]([GeH3])([GeH3])[GeH3] >> O[Si](O)(O)O + [GeH3][SiH]([GeH3])[GeH3]", "free_energy_at_25_C_kJ_per_mol": {"ωB97M-V": -114.8, "PBE0-D3(BJ)": -94.9, "r²SCAN-D4": -110.2, "LC-ωPBE-D3(BJ)": -98.8, "CCSD(T)": -112.6, "ωB97M-V in C-PCM": -119.2}, "energy_without_thermal_terms_by_ωB97M-V_kJ_per_mol": -93.2}, "starts_in_the_search": 9246, "series": ["Si(OH)₃ bound to a larger piece of Si or SiGe, in which what changes is the group that leaves", "Si(OH)₃–Si(GeH₃)₃ with each etchant"], "structures_ang": {"the separate cluster": ["O 0.685 -2.444 1.155", "Si 1.190 -0.873 1.111", "O 2.767 -0.754 0.640", "O 1.292 -0.220 2.624", "Si -0.295 0.252 -0.286", "Ge -2.520 -0.065 0.530", "Ge 0.277 2.573 -0.253", "Ge -0.091 -0.610 -2.506", "H 1.183 -3.085 1.688", "H 3.009 -1.100 -0.233", "H 0.480 -0.151 3.148", "H -2.921 -1.553 0.449", "H -2.626 0.385 2.003", "H -3.529 0.755 -0.300", "H 1.730 2.781 -0.730", "H 0.150 3.146 1.174", "H -0.656 3.377 -1.182", "H -1.044 0.130 -3.468", "H -0.436 -2.113 -2.544", "H 1.353 -0.431 -3.022"], "the reactants' complex": ["O -0.491 -0.938 2.473", "Si 0.201 0.128 1.405", "O -0.620 1.482 1.202", "O 1.712 0.327 2.066", "Si 0.447 -0.972 -0.665", "Ge 1.609 0.351 -2.284", "Ge -1.673 -1.500 -1.639", "Ge 1.656 -3.022 -0.438", "O 3.077 2.327 0.747", "O -3.164 1.192 0.680", "O 0.681 3.411 0.010", "O -3.225 -1.102 2.151", "H -1.470 -1.049 2.395", "H 0.580 3.261 -0.943", "H 2.270 1.013 1.626", "H 0.887 1.692 -2.552", "H 3.051 0.683 -1.836", "H 1.718 -0.385 -3.641", "H -2.554 -2.332 -0.681", "H -1.514 -2.316 -2.943", "H -2.463 -0.220 -1.999", "H 3.080 -2.773 0.112", "H 0.949 -3.987 0.543", "H 1.809 -3.769 -1.783", "H 3.459 1.926 -0.049", "H -2.174 1.336 0.843", "H -3.230 0.961 -0.259", "H 0.139 2.674 0.446", "H 2.261 2.792 0.423", "H -3.693 -0.918 2.979", "H -3.317 -0.272 1.613"], "saddle 1": ["O -1.984 -1.716 -1.157", "Si -0.819 -0.521 -0.850", "O -1.822 0.805 -0.767", "O 0.002 -0.800 -2.272", "Si 0.155 -1.250 1.149", "Ge 2.354 -2.072 0.701", "Ge -1.099 -3.062 2.086", "Ge 0.346 0.434 2.833", "O 0.866 1.125 -0.700", "O -1.764 2.235 -3.279", "O -0.520 3.038 0.288", "O 0.989 2.559 -2.891", "H -2.703 -1.767 -0.511", "H -1.459 1.621 -0.351", "H 0.757 -0.193 -2.324", "H 2.328 -3.197 -0.358", "H 3.263 -0.943 0.163", "H 3.023 -2.644 1.971", "H -2.579 -2.667 2.303", "H -0.537 -3.506 3.457", "H -1.090 -4.300 1.161", "H 1.518 1.399 2.552", "H -0.942 1.283 2.938", "H 0.591 -0.206 4.219", "H 1.713 0.839 -0.331", "H -1.946 1.712 -2.474", "H -0.791 2.384 -3.228", "H -0.545 3.009 1.256", "H 0.172 2.344 0.010", "H 1.507 2.067 -3.545", "H 1.014 1.991 -2.051"], "intermediate 1": ["O -0.495 1.482 -2.764", "Si 0.157 1.123 -1.238", "O 1.168 2.194 -0.391", "O -1.219 1.962 -0.477", "Si -0.442 -0.942 -0.226", "Ge 0.414 -1.139 2.004", "Ge 0.360 -2.904 -1.339", "Ge -2.806 -1.244 0.000", "O 1.654 0.412 -1.966", "O 0.896 2.754 2.315", "O 3.653 -0.413 -0.325", "O -1.845 2.114 2.120", "H 0.061 1.197 -3.503", "H 2.107 2.027 -0.558", "H -2.052 1.781 -0.935", "H -0.413 -0.332 3.030", "H 1.876 -0.646 2.116", "H 0.404 -2.612 2.481", "H 1.898 -3.046 -1.248", "H -0.249 -4.195 -0.741", "H 0.003 -2.898 -2.846", "H -3.175 -2.683 0.437", "H -3.543 -0.983 -1.337", "H -3.421 -0.285 1.045", "H 1.500 -0.295 -2.609", "H -0.058 2.556 2.430", "H 1.037 2.565 1.359", "H 3.216 -0.640 0.510", "H 2.910 -0.135 -0.921", "H -1.631 2.020 1.150", "H -1.965 1.203 2.429"], "saddle 2": ["O -0.341 1.705 0.655", "Si -0.796 0.296 1.461", "O -2.405 -0.143 1.605", "O -0.740 1.069 2.995", "Si -0.825 -0.729 -1.095", "Ge -1.516 0.851 -2.768", "Ge 1.252 -1.539 -2.012", "Ge -2.273 -2.605 -1.546", "O 2.962 0.395 1.803", "O 1.728 2.201 3.631", "O 0.385 -0.844 1.850", "O 2.191 1.853 -0.463", "H -0.284 2.473 1.249", "H 2.821 0.908 0.974", "H -1.041 0.524 3.736", "H -2.903 1.467 -2.442", "H -0.536 2.050 -2.863", "H -1.636 0.286 -4.209", "H 2.001 -2.477 -1.028", "H 2.249 -0.388 -2.326", "H 1.120 -2.336 -3.338", "H -1.814 -3.892 -0.808", "H -3.725 -2.346 -1.059", "H -2.396 -2.999 -3.043", "H 2.139 -0.131 1.878", "H 2.289 1.647 3.047", "H 0.826 1.841 3.469", "H -2.763 -0.665 0.873", "H 0.528 -1.520 1.171", "H 2.247 1.259 -1.229", "H 1.253 1.792 -0.167"], "intermediate 2": ["O 2.938 -1.444 0.496", "Si 1.786 -1.498 -0.670", "O 2.252 -2.728 -1.630", "O 1.748 -0.048 -1.416", "Si -0.578 0.688 1.752", "Ge -0.927 1.034 4.114", "Ge 1.362 2.120 1.555", "Ge -2.165 2.327 0.968", "O 0.288 -1.870 -0.085", "O 0.455 -3.279 -3.587", "O -1.492 -1.882 -2.196", "O -0.629 0.750 -2.410", "H 2.973 -0.646 1.046", "H -0.337 -2.815 -3.225", "H -2.391 -2.207 -2.036", "H 0.163 0.344 4.986", "H -2.269 0.434 4.628", "H -0.944 2.512 4.612", "H 1.451 3.340 2.524", "H 1.529 2.739 0.138", "H 2.698 1.350 1.795", "H -3.646 1.887 1.158", "H -2.040 2.575 -0.568", "H -2.102 3.759 1.584", "H -0.099 -1.177 0.536", "H 1.644 -2.965 -2.379", "H 0.881 0.286 -1.772", "H -1.106 -0.111 -2.381", "H -1.006 -1.983 -1.343", "H 0.664 -2.816 -4.413", "H -1.102 1.323 -1.782"], "saddle 3": ["O 2.978 -1.385 0.473", "Si 1.761 -1.444 -0.644", "O 2.227 -2.706 -1.590", "O 1.825 -0.014 -1.464", "Si -0.457 0.850 1.596", "Ge -0.933 0.689 3.946", "Ge 1.493 2.258 1.555", "Ge -2.176 2.318 0.785", "O 0.288 -1.674 -0.024", "O 0.210 -3.406 -3.330", "O -1.519 -1.754 -1.950", "O -0.575 0.772 -2.546", "H 3.009 -0.594 1.033", "H -0.517 -2.857 -2.948", "H -2.403 -2.010 -1.650", "H 0.175 -0.080 4.712", "H -2.253 -0.073 4.231", "H -1.070 2.061 4.660", "H 1.489 3.420 2.585", "H 1.720 2.918 0.170", "H 2.785 1.444 1.848", "H -3.584 1.670 0.833", "H -1.947 2.709 -0.702", "H -2.296 3.661 1.552", "H -0.113 -0.639 0.688", "H 1.556 -3.007 -2.251", "H 0.973 0.318 -1.843", "H -1.073 -0.063 -2.380", "H -0.923 -1.773 -1.141", "H 0.357 -3.046 -4.218", "H -1.010 1.436 -1.987"], "the products' complex": ["O -2.874 0.153 -3.418", "Si -1.706 0.176 -2.231", "O -0.319 0.546 -3.080", "O -1.479 -1.363 -1.677", "Si 1.341 -0.149 0.849", "Ge 2.100 -1.771 -0.731", "Ge 2.827 1.719 0.891", "Ge 1.138 -1.147 3.008", "O -2.111 1.237 -1.127", "O -0.487 3.277 -0.670", "O -2.234 -1.960 0.887", "O -2.753 0.661 1.317", "H -2.735 -0.470 -4.146", "H 0.521 0.314 -2.659", "H -1.745 -1.582 -0.751", "H 2.100 -1.199 -2.165", "H 1.215 -3.034 -0.715", "H 3.546 -2.198 -0.397", "H 4.285 1.263 1.113", "H 2.457 2.705 2.020", "H 2.762 2.485 -0.449", "H 0.193 -2.369 2.961", "H 0.571 -0.145 4.035", "H 2.511 -1.633 3.519", "H 0.006 0.341 0.435", "H -1.076 2.486 -0.860", "H 0.416 2.952 -0.800", "H -1.483 -2.248 1.429", "H -2.416 -1.025 1.171", "H -2.492 0.903 0.364", "H -2.078 1.072 1.877"]}, "run_times": ["search by a learned potential (OrbMol-v2) plus a model of solvation (31 atoms): 585 s on 32 vCPUs (AMD EPYC).", "convergence of saddles, with the descents to their ends, by B3LYP-D4 in C-PCM water, in PySCF, 3 runs (31 atoms): 1,215 to 2,036 s each on 16 vCPUs (AMD EPYC, Intel Xeon).", "relaxation of the lowest candidates by B3LYP-D4 in C-PCM water, in PySCF, 4 runs (31 atoms): 790 to 1,320 s each on 16 vCPUs (AMD EPYC, Intel Xeon).", "vibrations by B3LYP-D4 in C-PCM water, in PySCF, 7 runs (31 atoms): 912 to 2,737 s each on 32 vCPUs (AMD EPYC, Intel Xeon).", "search by a learned potential (OrbMol-v2) plus a model of solvation, 3 runs (11 to 20 atoms): 114 to 298 s each on 16 vCPUs (AMD EPYC, Intel Xeon).", "relaxation of the lowest candidates by B3LYP-D4 in C-PCM water, in PySCF (20 atoms): 371 s on 8 vCPUs (AMD EPYC).", "vibrations by B3LYP-D4 in C-PCM water, in PySCF, 2 runs (14 to 20 atoms): 179 to 698 s each on 16 vCPUs (AMD EPYC).", "relaxation of the lowest candidates by B3LYP-D4 in C-PCM water, in PySCF, 4 runs (3 to 14 atoms): 17 to 132 s each on 4 vCPUs (AMD EPYC).", "vibrations by B3LYP-D4 in C-PCM water, in PySCF, 3 runs (3 to 11 atoms): 7 to 101 s each on 4 vCPUs (AMD EPYC).", "search by a learned potential (OrbMol-v2) plus a model of solvation, 2 runs (3 to 9 atoms): 10 to 208 s each on 4 vCPUs (AMD EPYC).", "def2-TZVPD single points in PySCF, in four functionals in SMD water, and in ωB97M-V also in C-PCM and a vacuum, 7 runs (31 atoms): 1,025 to 1,674 s each on 8 vCPUs (AMD EPYC, Intel Xeon).", "def2-TZVPD single points in PySCF, in four functionals in SMD water, and in ωB97M-V also in C-PCM and a vacuum, 5 runs (3 to 20 atoms): 18 to 623 s each on 4 vCPUs (AMD EPYC, Intel Xeon)."]}